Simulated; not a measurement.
{"formula": "K3YSi2O7", "space_group": "P6_3/mmc", "property": "infrared spectrum", "method": {"name": "r²SCAN, from the harmonic vibrations at Γ and the Born charges", "program": "dft", "known_error": "In our tests of r²SCAN on 200 measured infrared and Raman lines of 41 crystals, half of the frequencies were within 1.6% and nine in ten within 7%, soft ones worst, but no intensity was compared with a measurement."}, "notes": ["Only a few kinds of bond are examined in naming a mode's motion, so it may also stretch others.", "The lines are at their harmonic, transverse frequencies, and a negative one is imaginary. Stability away from Γ wasn't calculated. Intensities are areas, averaged over directions and for a mole of the formula as it's written. A relative one has the largest as 100, and is null where symmetry forbids the line. Brackets give the direction of the field that is absorbed. Only the main shares of the kinetic energy are given.", "The remaining notes are on the crystal's structure and ground state.", "The gap in r²SCAN is typically 20 to 30% too narrow, by our tests."], "structure": {"cell": {"a": 5.775, "c": 14.102}, "sites": [["K", "2b", 0, 0, 0.25], ["K", "4f", "1/3", "2/3", 0.5882], ["Y", "2a", 0, 0, 0], ["Si", "4f", "1/3", "2/3", 0.133], ["O", "2c", "1/3", "2/3", 0.25], ["O", "12k", 0.1795, 0.359, 0.0965]], "relaxed_in": "r²SCAN", "starting_structure": "a calculated one from the Materials Cloud three-dimensional crystals database, as copied in the data set Massive Atomic Diversity"}, "values": {"infrared_active_lines": 13, "strongest_line_cm-1": null, "as_calculated_for_the_unstable_structure": {"strongest_line_cm-1": 925, "its_intensity_km_per_mol": 4078, "total_intensity_km_per_mol": 8843, "highest_polar_longitudinal_frequency_cm-1": 1107, "lines": [{"frequency_cm-1": -45, "symmetry": "E2g", "relative_intensity": null, "raman_active": true, "kinetic_energy": "O 68%, K 29%", "motion": "bends Si₂O₇ groups"}, {"frequency_cm-1": 62, "symmetry": "E2u", "relative_intensity": null, "raman_active": false, "kinetic_energy": "K 30%, O 30%, Y 29%"}, {"frequency_cm-1": 82, "symmetry": "E1u (⊥ c)", "relative_intensity": 0, "raman_active": false, "kinetic_energy": "K 57%, O 39%"}, {"frequency_cm-1": 95, "symmetry": "A2g", "relative_intensity": null, "raman_active": false, "kinetic_energy": "O 100%", "motion": "turns Si₂O₇ groups"}, {"frequency_cm-1": 96, "symmetry": "B2g", "relative_intensity": null, "raman_active": false, "kinetic_energy": "O 100%", "motion": "bends Si₂O₇ groups"}, {"frequency_cm-1": 99, "symmetry": "E1g", "relative_intensity": null, "raman_active": true, "kinetic_energy": "O 59%, K 28%", "motion": "turns Si₂O₇ groups"}, {"frequency_cm-1": 115, "symmetry": "B1g", "relative_intensity": null, "raman_active": false, "kinetic_energy": "K 99%"}, {"frequency_cm-1": 119, "symmetry": "E2g", "relative_intensity": null, "raman_active": true, "kinetic_energy": "K 69%, O 30%"}, {"frequency_cm-1": 122, "symmetry": "A2u (∥ c)", "relative_intensity": 0, "raman_active": false, "kinetic_energy": "K 82%"}, {"frequency_cm-1": 125, "symmetry": "B2u", "relative_intensity": null, "raman_active": false, "kinetic_energy": "K 98%"}, {"frequency_cm-1": 125, "symmetry": "A1g", "relative_intensity": null, "raman_active": true, "kinetic_energy": "K 99%"}, {"frequency_cm-1": 137, "symmetry": "E2g", "relative_intensity": null, "raman_active": true, "kinetic_energy": "K 84%"}, {"frequency_cm-1": 139, "symmetry": "E1u (⊥ c)", "relative_intensity": 0, "raman_active": false, "kinetic_energy": "O 58%, K 39%", "motion": "bends Si₂O₇ groups"}, {"frequency_cm-1": 142, "symmetry": "B1u", "relative_intensity": null, "raman_active": false, "kinetic_energy": "O 100%", "motion": "turns Si₂O₇ groups"}, {"frequency_cm-1": 143, "symmetry": "A1u", "relative_intensity": null, "raman_active": false, "kinetic_energy": "O 100%", "motion": "bends Si₂O₇ groups"}, {"frequency_cm-1": 150, "symmetry": "E2u", "relative_intensity": null, "raman_active": false, "kinetic_energy": "K 67%, O 24%"}, {"frequency_cm-1": 151, "symmetry": "E1u (⊥ c)", "relative_intensity": 10, "raman_active": false, "kinetic_energy": "K 69%, O 20%"}, {"frequency_cm-1": 152, "symmetry": "E1g", "relative_intensity": null, "raman_active": true, "kinetic_energy": "K 71%, O 26%"}, {"frequency_cm-1": 171, "symmetry": "B1g", "relative_intensity": null, "raman_active": false, "kinetic_energy": "K 91%"}, {"frequency_cm-1": 174, "symmetry": "A2u (∥ c)", "relative_intensity": 5, "raman_active": false, "kinetic_energy": "K 77%, O 15%"}, {"frequency_cm-1": 174, "symmetry": "E2g", "relative_intensity": null, "raman_active": true, "kinetic_energy": "O 63%, Si 20%, K 17%", "motion": "shifts Si₂O₇ groups"}, {"frequency_cm-1": 185, "symmetry": "B2u", "relative_intensity": null, "raman_active": false, "kinetic_energy": "Y 78%, O 19%"}, {"frequency_cm-1": 219, "symmetry": "E2u", "relative_intensity": null, "raman_active": false, "kinetic_energy": "Y 57%, O 38%"}, {"frequency_cm-1": 233, "symmetry": "E1u (⊥ c)", "relative_intensity": 24, "raman_active": false, "kinetic_energy": "Y 62%, O 30%"}, {"frequency_cm-1": 242, "symmetry": "B1g", "relative_intensity": null, "raman_active": false, "kinetic_energy": "O 49%, Si 42%", "motion": "shifts Si₂O₇ groups"}, {"frequency_cm-1": 276, "symmetry": "A2u (∥ c)", "relative_intensity": 10, "raman_active": false, "kinetic_energy": "Y 61%, O 24%"}, {"frequency_cm-1": 311, "symmetry": "E2u", "relative_intensity": null, "raman_active": false, "kinetic_energy": "O 92%", "motion": "bends Si₂O₇ groups"}, {"frequency_cm-1": 334, "symmetry": "E1g", "relative_intensity": null, "raman_active": true, "kinetic_energy": "O 94%", "motion": "bends Si₂O₇ groups"}, {"frequency_cm-1": 349, "symmetry": "E1u (⊥ c)", "relative_intensity": 3, "raman_active": false, "kinetic_energy": "O 99%", "motion": "bends Si₂O₇ groups"}, {"frequency_cm-1": 367, "symmetry": "A1g", "relative_intensity": null, "raman_active": true, "kinetic_energy": "O 86%", "motion": "bends Si₂O₇ groups"}, {"frequency_cm-1": 371, "symmetry": "E2g", "relative_intensity": null, "raman_active": true, "kinetic_energy": "O 100%", "motion": "bends Si₂O₇ groups"}, {"frequency_cm-1": 405, "symmetry": "B2u", "relative_intensity": null, "raman_active": false, "kinetic_energy": "O 65%, Y 21%", "motion": "bends Si₂O₇ groups"}, {"frequency_cm-1": 456, "symmetry": "A2u (∥ c)", "relative_intensity": 15, "raman_active": false, "kinetic_energy": "O 52%, Si 47%", "motion": "bends Si₂O₇ groups"}, {"frequency_cm-1": 485, "symmetry": "E2u", "relative_intensity": null, "raman_active": false, "kinetic_energy": "O 60%, Si 37%", "motion": "bends Si₂O₇ groups"}, {"frequency_cm-1": 487, "symmetry": "E1g", "relative_intensity": null, "raman_active": true, "kinetic_energy": "O 63%, Si 37%", "motion": "bends Si₂O₇ groups"}, {"frequency_cm-1": 511, "symmetry": "E2g", "relative_intensity": null, "raman_active": true, "kinetic_energy": "O 68%, Si 32%", "motion": "bends Si₂O₇ groups"}, {"frequency_cm-1": 511, "symmetry": "E1u (⊥ c)", "relative_intensity": 3, "raman_active": false, "kinetic_energy": "O 66%, Si 31%", "motion": "bends Si₂O₇ groups"}, {"frequency_cm-1": 512, "symmetry": "B1g", "relative_intensity": null, "raman_active": false, "kinetic_energy": "O 71%, Si 27%", "motion": "bends Si₂O₇ groups"}, {"frequency_cm-1": 641, "symmetry": "B2u", "relative_intensity": null, "raman_active": false, "kinetic_energy": "Si 63%, O 37%", "motion": "stretches Si–O symmetrically"}, {"frequency_cm-1": 648, "symmetry": "A1g", "relative_intensity": null, "raman_active": true, "kinetic_energy": "Si 67%, O 33%", "motion": "stretches Si–O symmetrically"}, {"frequency_cm-1": 874, "symmetry": "A2u (∥ c)", "relative_intensity": 25, "raman_active": false, "kinetic_energy": "O 88%", "motion": "stretches Si–O symmetrically"}, {"frequency_cm-1": 925, "symmetry": "E2u", "relative_intensity": null, "raman_active": false, "kinetic_energy": "O 57%, Si 43%", "motion": "stretches Si–O antisymmetrically"}, {"frequency_cm-1": 925, "symmetry": "E1u (⊥ c)", "relative_intensity": 100, "raman_active": false, "kinetic_energy": "O 57%, Si 43%", "motion": "stretches Si–O antisymmetrically"}, {"frequency_cm-1": 929, "symmetry": "E1g", "relative_intensity": null, "raman_active": true, "kinetic_energy": "O 59%, Si 41%", "motion": "stretches Si–O antisymmetrically"}, {"frequency_cm-1": 930, "symmetry": "E2g", "relative_intensity": null, "raman_active": true, "kinetic_energy": "O 59%, Si 41%", "motion": "stretches Si–O antisymmetrically"}, {"frequency_cm-1": 937, "symmetry": "B1g", "relative_intensity": null, "raman_active": false, "kinetic_energy": "O 94%", "motion": "stretches Si–O symmetrically"}, {"frequency_cm-1": 959, "symmetry": "B2u", "relative_intensity": null, "raman_active": false, "kinetic_energy": "O 77%, Si 22%", "motion": "stretches Si–O symmetrically"}, {"frequency_cm-1": 971, "symmetry": "A1g", "relative_intensity": null, "raman_active": true, "kinetic_energy": "O 81%, Si 19%", "motion": "stretches Si–O symmetrically"}, {"frequency_cm-1": 1051, "symmetry": "A2u (∥ c)", "relative_intensity": 21, "raman_active": false, "kinetic_energy": "O 87%", "motion": "stretches Si–O antisymmetrically"}, {"frequency_cm-1": 1106, "symmetry": "B1g", "relative_intensity": null, "raman_active": false, "kinetic_energy": "O 78%, Si 22%", "motion": "stretches Si–O antisymmetrically"}]}}, "ground_state": {"method": "r²SCAN", "program": "dft", "energy_above_hull_meV_per_atom": 0, "magnetic_order": "none"}, "notes_on_the_results": {"notes": ["By symmetry, the optical modes are 4A1g + 5E1g + 7E2g, seen in Raman spectra alone; 6A2u + 7E1u, seen in infrared spectra alone; and A1u + A2g + 6B1g + B1u + B2g + 5B2u + 6E2u, seen in neither.", "No line or strength counts as a value, since the structure is unstable.", "The Born charges, as means over directions and each element's atoms, are 1.14 for K, 3.85 for Y, 3.24 for Si and −1.97 for O. A line's dipole needn't follow from the mean Born charges, since their principal values run from 0.93 to 1.43 for K and from −3.73 to −1.16 for O.", "An imaginary frequency means that in r²SCAN the crystal would distort along that vibration. Moving the atoms along the vibration at 45i cm⁻¹ would lower the space group to Cmcm, or further, depending on how its components are combined."]}, "run_times": {"this_property": ["r²SCAN DFPT Γ-point phonons, permittivity and Born charges with their ground state (26 atoms, 32 k-points, further k-points of its own for the field's response): 46 s on 16 vCPUs (AMD EPYC)."]}}